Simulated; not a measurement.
{"formula": "Na2UPu2Se6", "space_group": "C2/m", "property": "magnetic ordering temperature, exchange couplings and magnons", "method": {"name": "r²SCAN linear response, with a classical Monte Carlo", "program": "The DFT code and UppASD 6.0.2", "known_error": "Our tests had too few crystals with such spins to give its error."}, "notes": ["These values belong to the calculated collinear order, which may well not be the real one, and another order would have others.", "Because of the f moments of Pu and U, none of the figures below is given as a value.", "The spins are turned slightly, with all the electrons free to relax, and the energy is mapped on E = −Σ J e·e over pairs of unit vectors, so a positive J favours parallel spins.", "The response is on a k-mesh of 125 points, with 122 empty bands and a smearing of 0.05 eV.", "The Curie–Weiss temperature is much rougher than an ordering temperature, and can have the wrong sign where couplings compete.", "The remaining notes are on the crystal's structure and ground state.", "A partly filled 5f shell has several states in r²SCAN, and a calculation can end in one that is up to 0.1 eV per atom above the lowest, with another gap and another ranking of the magnetic orders.", "The ground state's moments on uranium and plutonium are the spins alone, without the orbital moments that spin–orbit coupling brings. The real moments on uranium and plutonium, and their order, may be quite different, or they may vanish.", "r²SCAN puts the filled 5f levels of uranium and plutonium too high and the empty ones too low, so the real gap may be much wider than r²SCAN's.", "r²SCAN+rVV10 can choose the wrong magnetic order, or give one to a crystal that really has none."], "caution": "Some of these results are doubtful; see the notes after them.", "structure": {"cell": {"a": 7.316, "b": 12.595, "c": 7.171, "beta": 109.82}, "sites": [["Na", "4g", 0, 0.17, 0], ["U", "2c", 0, 0, 0.5], ["Pu", "4h", 0, 0.3358, 0.5], ["Se", "4i", 0.2468, 0, 0.2656], ["Se", "8j", 0.2395, 0.1634, 0.7311]], "relaxed_in": "r²SCAN+rVV10", "starting_structure": "a calculated one from the Alexandria database"}, "values": {"curie_temperature_K": null}, "ground_state": {"method": "r²SCAN+rVV10", "program": "dft", "energy_above_hull_meV_per_atom": 31, "magnetic_order": "ferromagnetic", "kind_of_order_is_decided_in_this_method": false}, "notes_on_the_results": {"notes": ["In this calculation it is an insulator, with a gap of 0.24 eV. That is judged on a k-mesh, between whose points so narrow a gap may close. Its spins are U 2.15 and Pu 4.93 μB, with what they induce around them. Spin–orbit coupling is left out, and the functional describes the f moments of Pu and U badly, so what follows may be far from the truth.", "The chief couplings in meV, each with the first atom's number of such neighbours: Pu–Pu +8.6 (1 at 4.14 Å), +6.6 (2 at 4.25 Å), +0.02 (6 at 9.31 Å); U–Pu +10.8 (4 at 4.20 Å), +10.3 (2 at 4.23 Å), +0.5 (4 at 8.45 Å).", "All of one atom's couplings add up to: U +65.9, Pu +55.3 meV. The model fades them out between 7 and 14 Å, and each sum is of the faded ones, though the chief couplings are given whole.", "In the model this order is stable against every small turn, so no spiral, canting or other order lies lower.", "In a classical Monte Carlo (UppASD) it orders at 122 K, against 228 K in mean field. In one direction its order has next to no stiffness, since its layers or chains are hardly coupled or since couplings cancel, and a lone layer or chain of such spins never quite orders. So the Monte Carlo's figure is only an estimate: the temperature at which the order spreads across the finite sample that was simulated, or across one of its layers. Whether and where the real crystal orders would depend on its anisotropy and on quantum fluctuations, which are left out. The Curie–Weiss temperature is +180 K for these classical spins.", "Magnons, by UppASD's linear spin-wave theory without anisotropy: their band is 76 meV wide, and the stiffness D of ħω = Dq² is 43 meV Å², the geometric mean of three principal values that run from 3.9 to 140. That is an exchange stiffness A of 0.66 pJ/m.", "With the same couplings, quantum spins that all had one S would have mean-field and Curie–Weiss temperatures (S + 1)/S times as large as these classical ones. But the model's moments differ in size, and if the real spins do too, no such factor holds.", "The remaining notes are on the crystal's structure and ground state.", "The magnetic order is undecided, since the states that were compared may fill their orbitals differently."]}, "run_times": {"this_property": ["r²SCAN single point (11 atoms, 60 k-points, spin-polarised, light settings): 2.7 min on 4 vCPUs (Intel Xeon).", "r²SCAN single point with exchange couplings (11 atoms, 5×5×5 k-mesh, spin-polarised): 33 min on 16 vCPUs (Intel Xeon).", "UppASD, classical Heisenberg Monte Carlo temperature scan with the model's ground state and spin waves (3 spins and 153 couplings per cell, supercells of some thousands of spins): 29 s on 16 vCPUs (AMD EPYC).", "Together these used 9.0 vCPU-hours."]}}